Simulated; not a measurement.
{"formula": "RaZn2O3", "space_group": "I4/mmm", "property": "relaxed structure and formation energy", "method": {"name": "r²SCAN", "program": "dft", "known_error": "On oxides and halides in our tests, it missed measured formation enthalpies by 0.07 eV per atom and volumes by 1% on average."}, "notes": ["A learned potential took the relaxation's first steps, and DFT finished it. No distortion of lower symmetry was looked for, except any that an order of spins or orbitals brings, so the crystal may be unstable against one.", "The values with spin–orbit coupling rest on a further run, with no atom moved. All the others leave it out.", "The hull is built from a list of measured and predicted phases of these elements, in the same method. Most of those were relaxed by a learned potential and then loosely by DFT, which in a few left the potential's cell as it was.", "A label such as O1 counts that element's sites, in the structure's order.", "The formation energy is relative to bcc Ra, hcp Zn and O₂ molecules.", "Our list of phases has no other structure of this formula, so none was compared.", "Nearly all the compounds of Ra from which the hull is built are copies of like elements' compounds, so a missing competing phase is likelier than usual.", "Radium has no stable isotope, so this crystal is radioactive.", "The gap of an oxide of Zn, Cd, In or tetravalent Sn in r²SCAN is often half the real one."], "values": {"formation_energy_eV_per_atom": -1.942, "energy_above_hull_meV_per_atom": 44, "cohesive_energy_eV_per_atom": 4.1, "band_gap_eV": 1.67, "gap_is_direct": false, "least_direct_gap_eV": 2.33, "density_g_per_cm3": 8.09, "volume_Å3_per_atom": 13.85, "magnetic_order": "none", "formation_energy_with_spin_orbit_eV_per_atom": -1.941, "band_gap_with_spin_orbit_eV": 1.67, "least_direct_gap_with_spin_orbit_eV": 2.34, "dimensions_of_bonding": 3, "is_polar": false, "nearest_neighbours_Å": {"Zn–O": 1.98, "Ra–O": 2.82}, "neighbours": {"Ra": "12 O (4 at 2.82 and 8 at 3.29 Å) and 2 Zn at 3.24 Å [distorted RaO₁₂ cuboctahedron]", "Zn": "5 O (1 at 1.98 and 4 at 2.09 Å) [ZnO₅ square pyramid]", "O1": "2 Zn at 1.98 Å (180° apart) and 4 Ra at 2.82 Å", "O2": "4 Zn at 2.09 Å and 4 Ra at 3.29 Å"}, "shortest_distances_of_other_pairs_Å": {"Zn–Zn": 3.09, "Ra–Ra": 3.99}, "lowest_mixture_of_other_formulas": [{"formula": "RaZnO2", "space_group": "P3_121", "share_of_atoms": 0.667, "formation_energy_eV_per_atom": -2.16, "structure_is_by_analogy": true}, {"formula": "ZnO", "space_group": "P6_3mc", "share_of_atoms": 0.333, "formation_energy_eV_per_atom": -1.636, "structure_is_from": "the Materials Project"}], "energy_above_that_mixture_meV_per_atom": 44}, "structure": {"cell": {"a": 3.989, "c": 10.444}, "sites": [["Ra", "2a", 0, 0, 0], ["Zn", "4e", 0, 0, 0.3101], ["O", "2b", 0, 0, 0.5], ["O", "4d", 0, 0.5, 0.25]], "relaxed_in": "r²SCAN", "before_relaxation": {"source": "a guess, made by putting other elements into another crystal's structure, with its cell estimated from like compounds, by learned potentials and a fit to DFT's volumes", "space_group": "I4/mmm", "cell": {"a": 4, "c": 10.591}, "sites": [["Ra", "2a", 0, 0, 0], ["Zn", "4e", 0, 0, 0.3102], ["O", "2b", 0, 0, 0.5], ["O", "4d", 0, 0.5, 0.25]]}}, "notes_on_the_results": {"notes": ["Through its 12 O, Ra shares faces with 4 Ra and 10 Zn, edges with 8 Ra, and corners with 4 Ra and 8 Zn. Through its 5 O, Zn shares faces with 5 Ra, edges with 4 Zn, and corners with 4 Ra and 5 Zn (Zn–O–Zn 145 to 180°).", "The relaxed crystal is itself among the listed phases, one built by analogy with a form of BaZn₂O₃.", "No moments survive from a start with parallel spins.", "The band gap is indirect, from the zone-boundary point k = (0.5, 0.5, 0) to Γ. The least direct gap lies at Γ. Here k is in the reciprocal axes of the conventional cell."]}, "run_times": {"relaxation_and_ground_state": ["The learned potential PET-MAD, first guess at the structure, which DFT may not use (6 atoms): 13 s on 4 vCPUs (Intel Xeon).", "r²SCAN single point, 3 runs (6 atoms): from 3 s (75 k-points) to 12 s (128 k-points, spin-polarised) on 4 vCPUs (Intel Xeon), summing to 23 s.", "r²SCAN relaxation (6 atoms, 128 k-points, 6 steps): 16 s on 4 vCPUs (Intel Xeon).", "r²SCAN single point with band energies, 6 runs (6 atoms, 128 k-points): from 4 s (bands at 14 k-points) to 6 s (bands at 87 k-points) on 4 vCPUs (Intel Xeon), summing to 28 s.", "r²SCAN+SOC single point with band energies (6 atoms, 75 k-points, bands at 8 k-points): 13 s on 4 vCPUs (Intel Xeon).", "Together these used 6.2 vCPU-minutes."]}}